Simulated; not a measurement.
{"material": "amorphous Ta₅₆Ti₃₆Nb₈ oxide", "family": "optical oxide films and glasses", "design": {"base": "Ta", "second": "Nb", "second_percent": 8, "third": "Ti", "third_percent": 36, "fourth": null, "fourth_percent": 0}, "nominal_atomic_percent": {"Nb": 2.41, "O": 69.88, "Ta": 16.87, "Ti": 10.84}, "method": "One cell of this glass, which learned potentials quenched from the melt and DFT then relaxed. One cell's values scatter about the glass's. Springs kept the hot anions from pairing. So fast a quench leaves more disorder than a real glass has, and the composition may really crystallise or unmix. VASP then calculated the cells in r²SCAN+rVV10 at one k-point, without spin. A cell counts as relaxed if no force is over 0.15 eV/Å. A learned potential proposes how the ions follow a strain or a field, and directions in which it slides are pinned. That can leave one cell's modulus a fifth too high. The moduli are Voigt's averages, an upper bound. Neighbours are counted within 1.32 times the cation's usual distance to its three nearest anions, and their means are over the cations. The mean bond length averages each kind of bond's median. The formation energy is from the elements' crystals and molecules, whose runs had their own cutoff and k-meshes, with no correction. The electrons' responses are plain r²SCAN's. The spectrum is of independent electrons on a finer mesh, with the empty bands raised by HSE06's shift. Tauc's line is fitted where α is 30,000 to 200,000 per cm, and no gap is given where it ends well below the cells' lowest transitions. The index is at 633 nm, from ε∞ in a finite field, with that spectrum's dispersion.", "check_against_measurements": {"summary": "Against measurements on dense films and bulk glasses of oxides and oxynitrides, this method's mean error, and its root-mean-square error in a change, were: density 1% low and 5% (45 cases); Young's modulus 18% low and 21% (29 cases); index 1% high and 3% (34 cases); dielectric constant κ 3% low and 37% (76 cases); Tauc gap 13% low and 23% (31 cases, and 1 with no value). Over amorphous materials of all sorts, they were 1% high and 2% for 50 bond lengths, and 1% high and 13% for 53 coordination numbers. No formation energy or thermal conductivity was compared.", "properties": {"density": {"bar": "met", "least_change_taken_as_resolved": "12%"}, "Young's modulus": {"bar": "missed, with an error in a change of 21% (23% among films), against a bar of 11% and 64% for predicting no change", "least_change_taken_as_resolved": "26%"}, "refractive index": {"bar": "missed, with an error in a change of 4.1% among films, against a bar of 3.5% and 19% for predicting no change", "least_change_taken_as_resolved": "7%"}, "dielectric constant κ": {"bar": "missed, with an error in a change of 37% (45% among films), against a bar of 15% and 90% for predicting no change", "least_change_taken_as_resolved": "57%"}, "Tauc gap": {"bar": "missed, with an error in a change of 23%, against a bar of 9% and 39% for predicting no change", "least_change_taken_as_resolved": "26%"}, "mean bond length": {"bar": "missed, with an error in a change of 2.7% among films, against a bar of 2% and 22% for predicting no change", "least_change_taken_as_resolved": "4%"}, "mean coordination number": {"bar": "missed, with an error in a change of 13% (15% among films), against a bar of 10% and 69% for predicting no change", "least_change_taken_as_resolved": "17%"}}}, "atoms_in_the_cell": {"Nb": 3, "O": 72, "Ta": 17, "Ti": 11}, "density_g_per_cm3": 6.204, "youngs_modulus_gpa": 99.007, "mean_coordination": 5.581, "mean_bond_length_angstrom": 1.944, "formation_energy_ev_per_atom": -3.094, "bulk_modulus_gpa": 75.868, "shear_modulus_gpa": 38.599, "failures": [], "structure_from_the_learned_potential": {"cubic_cell_side_angstrom": 11.049, "positions_angstrom": {"Nb": [[9.761, 5.504, 5.776], [6.646, 3.579, 1.702], [1.469, 3.153, 4.586]], "O": [[2.397, 4.984, 8.665], [0.133, 5.516, 9.656], [7.142, 0.66, 5.216], [8.611, 6.306, 0.112], [6.633, 6.327, 5.541], [7.032, 8.76, 4.223], [6.24, 4.763, 8.349], [10.051, 10.602, 4.382], [4.277, 1.459, 7.917], [8.067, 9.69, 8.668], [2.429, 4.199, 5.661], [8.521, 4.036, 1.959], [8.15, 6.603, 8.065], [8.718, 4.185, 6.606], [10.193, 2.061, 7.452], [6.517, 10.579, 10.78], [2.073, 6.246, 3.939], [0.429, 0.125, 2.152], [3.633, 5.416, 1.956], [0.797, 8.491, 8.333], [9.11, 10.033, 0.222], [1.957, 6.665, 6.616], [8.791, 4.143, 9.31], [2.189, 5.001, 0.216], [5.67, 10.4, 7.76], [4.591, 6.176, 10.223], [10.537, 6.193, 7.447], [1.209, 3.767, 2.554], [8.516, 1.475, 9.584], [6.426, 4.887, 0.317], [9.52, 1.629, 1.205], [3.147, 10.113, 1.66], [5.832, 7.983, 7.749], [6.576, 3.134, 3.555], [10.837, 3.571, 0.13], [2.347, 7.356, 9.865], [4.235, 7.758, 5.252], [2.239, 2.584, 0.188], [4.395, 5.785, 7.108], [6.444, 5.904, 2.61], [6.774, 7.912, 10.288], [2.181, 0.111, 8.772], [4.694, 3.19, 1.916], [10.628, 10.941, 8.61], [2.978, 2.611, 3.511], [1.187, 9.014, 3.652], [3.271, 9.046, 7.534], [1.295, 9.68, 10.81], [4.571, 4.909, 4.467], [9.846, 7.927, 9.836], [4.215, 9.407, 10.127], [10.796, 7.379, 4.815], [4.78, 2.169, 5.455], [4.864, 7.676, 1.197], [4.161, 0.882, 10.894], [4.21, 3.302, 9.725], [1.922, 7.619, 1.62], [7.004, 2.008, 7.428], [5.494, 10.848, 2.41], [6.901, 1.982, 0.807], [10.994, 4.496, 4.97], [7.751, 7.917, 1.807], [8.142, 0.024, 2.64], [1.208, 1.797, 5.838], [10.675, 5.627, 2.296], [10.417, 2.388, 3.482], [10.606, 8.327, 1.788], [1.009, 10.438, 6.396], [1.561, 2.465, 8.71], [5.031, 10.442, 5.333], [8.765, 6.059, 4.272], [9.759, 8.92, 6.601]], "Ta": [[0.598, 6.997, 3.12], [10.345, 3.693, 1.913], [0.807, 1.033, 7.588], [5.654, 0.93, 6.555], [6.519, 6.755, 0.748], [8.579, 2.77, 8.028], [3.298, 6.657, 0.662], [8.189, 0.686, 0.159], [6.713, 10.548, 3.803], [0.045, 9.382, 5.222], [1.253, 6.554, 8.319], [2.509, 9.288, 9.293], [3.407, 6.079, 5.399], [4.43, 4.913, 8.88], [9.886, 9.268, 8.42], [1.387, 9.651, 1.635], [9.287, 5.961, 9.443]], "Ti": [[7.212, 6.9, 3.897], [4.742, 10.536, 0.706], [9.184, 8.256, 0.674], [4.745, 9.023, 6.541], [9.925, 0.742, 2.872], [1.311, 3.845, 10.147], [6.372, 9.378, 9.242], [4.792, 3.205, 3.965], [3.365, 1.673, 9.421], [6.475, 6.309, 7.298], [2.857, 3.634, 1.606]]}}, "structure_relaxed_by_dft": {"cubic_cell_side_angstrom": 11.044, "positions_angstrom": {"Nb": [[9.728, 5.513, 5.767], [6.653, 3.595, 1.704], [1.472, 3.166, 4.585]], "O": [[2.41, 4.998, 8.667], [0.138, 5.519, 9.645], [7.149, 0.662, 5.205], [8.59, 6.297, 0.105], [6.663, 6.334, 5.509], [7.069, 8.745, 4.215], [6.257, 4.773, 8.34], [10.025, 10.587, 4.406], [4.264, 1.414, 7.912], [8.057, 9.693, 8.681], [2.439, 4.2, 5.672], [8.527, 4.032, 1.954], [8.151, 6.618, 8.043], [8.696, 4.193, 6.602], [10.172, 2.066, 7.461], [6.519, 10.567, 10.786], [2.067, 6.244, 3.931], [0.41, 0.108, 2.167], [3.639, 5.418, 1.97], [0.802, 8.494, 8.352], [9.116, 10.022, 0.221], [1.962, 6.678, 6.605], [8.767, 4.149, 9.323], [2.189, 5.02, 0.219], [5.69, 10.387, 7.74], [4.628, 6.169, 10.26], [10.525, 6.185, 7.444], [1.203, 3.74, 2.557], [8.488, 1.487, 9.593], [6.445, 4.844, 0.269], [9.544, 1.638, 1.213], [3.149, 10.106, 1.659], [5.828, 7.977, 7.73], [6.585, 3.141, 3.574], [10.846, 3.547, 0.1], [2.374, 7.353, 9.859], [4.235, 7.76, 5.236], [2.275, 2.601, 0.177], [4.404, 5.786, 7.098], [6.45, 5.85, 2.565], [6.762, 7.898, 10.26], [2.161, 0.122, 8.797], [4.708, 3.19, 1.916], [10.618, 10.959, 8.643], [2.991, 2.629, 3.495], [1.177, 9.012, 3.668], [3.267, 9.053, 7.536], [1.278, 9.656, 10.822], [4.588, 4.922, 4.463], [9.841, 7.925, 9.848], [4.222, 9.409, 10.12], [10.777, 7.375, 4.821], [4.749, 2.176, 5.472], [4.861, 7.682, 1.204], [4.168, 0.886, 10.894], [4.234, 3.293, 9.673], [1.91, 7.616, 1.637], [6.975, 2.016, 7.423], [5.494, 10.852, 2.414], [6.915, 1.97, 0.847], [10.992, 4.517, 4.988], [7.716, 7.899, 1.782], [8.135, 0.017, 2.605], [1.197, 1.818, 5.842], [10.69, 5.594, 2.27], [10.402, 2.383, 3.494], [10.586, 8.315, 1.805], [1.009, 10.454, 6.409], [1.566, 2.483, 8.703], [5.03, 10.434, 5.313], [8.776, 6.062, 4.212], [9.748, 8.91, 6.623]], "Ta": [[0.566, 6.988, 3.114], [10.342, 3.645, 1.893], [0.792, 1.045, 7.594], [5.646, 0.922, 6.543], [6.488, 6.719, 0.707], [8.551, 2.774, 8.04], [3.288, 6.665, 0.666], [8.186, 0.682, 0.181], [6.716, 10.531, 3.803], [0.045, 9.373, 5.245], [1.253, 6.554, 8.315], [2.495, 9.296, 9.3], [3.392, 6.078, 5.381], [4.439, 4.928, 8.876], [9.876, 9.28, 8.442], [1.386, 9.636, 1.656], [9.282, 5.962, 9.424]], "Ti": [[7.216, 6.883, 3.848], [4.746, 10.537, 0.711], [9.168, 8.245, 0.677], [4.729, 9.014, 6.531], [9.906, 0.73, 2.897], [1.324, 3.854, 10.144], [6.354, 9.382, 9.246], [4.811, 3.207, 3.984], [3.359, 1.67, 9.417], [6.478, 6.311, 7.272], [2.877, 3.642, 1.627]]}}, "run_times": ["melt and quench on the learned potential PET-MAD-S 1.6 (with VASP's single points, to correct its pressure), 6 runs (96 to 103 atoms): 3,546 to 10,393 s each on 4 vCPUs (AMD EPYC, Intel Xeon).", "r²SCAN+rVV10 relaxation in VASP, 6 runs (96 to 103 atoms): 399 to 3,078 s each on 16 vCPUs (AMD EPYC, Intel Xeon).", "r²SCAN response to a field in VASP, 4 runs (96 to 103 atoms): 2,016 to 2,993 s each on 16 vCPUs (AMD EPYC).", "r²SCAN+rVV10 force constants in VASP, 4 runs (96 to 103 atoms): 631 to 1,153 s each on 16 vCPUs (AMD EPYC).", "r²SCAN+rVV10 elastic constants in VASP, 6 runs (96 to 103 atoms): 1,000 to 1,736 s each on 16 vCPUs (AMD EPYC, Intel Xeon).", "HSE06 levels in VASP, 4 runs (96 to 103 atoms): 230 to 369 s each on 16 vCPUs (AMD EPYC, Intel Xeon).", "r²SCAN optical spectrum in VASP, 4 runs (96 to 103 atoms): 664 to 1,713 s each on 16 vCPUs (AMD EPYC, Intel Xeon).", "r²SCAN response to a field in VASP (again, by damped steps, as the Born charges had missed their sum rule) (103 atoms): 5,090 s on 16 vCPUs (AMD EPYC)."]}